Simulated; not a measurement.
{"formula": "Y2FeIr3", "space_group": "R-3m", "property": "magnetic moments under pressure", "method": {"name": "r²SCAN, from cells of slightly less and more volume with the shape and atoms relaxed, at 0 K", "program": "dft", "known_error": "In our tests of r²SCAN on three strongly magnetic metals, the net moment's fall with pressure was within 12% of the measured one in two of them, but three times too small in YFe₂, and in 29 crystals whose d ln m/d ln V was 1 or more, another meta-GGA found no magnetic order in half, and typically differed by a factor of two in the rest."}, "notes": ["The values leave out spin–orbit coupling.", "The remaining notes are on the crystal's structure and ground state.", "r²SCAN can give a metal moments that are too large, or that the real one lacks, and can choose the wrong order."], "caution": "The crystal's structure or ground state is in some doubt; see the notes after the results.", "values": {"log_moment_slope_with_log_volume": 0.82, "hydrostatic_bulk_modulus_GPa": 178}, "structure": {"cell": {"a": 5.479, "c": 12.118}, "sites": [["Y", "6c", 0, 0, 0.3732], ["Fe", "3a", 0, 0, 0], ["Ir", "9d", 0.5, 0, 0.5]], "relaxed_in": "r²SCAN", "starting_structure": "a guess, made by putting other elements into another crystal's structure, and relaxing or resizing it with learned potentials"}, "ground_state": {"method": "r²SCAN", "program": "dft", "energy_above_hull_meV_per_atom": 0, "magnetic_order": "antiferromagnetic"}, "notes_on_the_results": {"notes": ["With 2% less and more volume (steps of 0.02 in ln V), and the shape and atoms relaxed, in the same magnetic order, the pressure changes by +3.72 and −3.40 GPa, which is a bulk modulus of 178 GPa. Each 1% of volume changes a by 0.34% and c by 0.31%.", "The integral of the spin density's size, which is 0.64 μB per atom, changes by −1.67% when squeezed and by +1.61% when stretched, so d ln m/d ln V is 0.82.", "The remaining notes are on the crystal's structure and ground state.", "Learned potentials relaxed some other structures of this formula and put them higher, and DFT didn't calculate them, so one may still be lower."]}, "run_times": {"this_property": ["r²SCAN relaxation in a fixed cell, 7 runs (12 atoms, 500 k-points, spin-polarised): from 40 s (1 step) to 65 s (3 steps) on 16 vCPUs (AMD EPYC), summing to 6.4 min."]}}